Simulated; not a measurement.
{"material": "amorphous SiO₂/largely crystalline HfO₂ with an oxide layer of 75% Gd and 25% V", "family": "dipole layers between amorphous silica and largely crystalline hafnia", "design": {"dopant": "V", "codopant": "Gd", "share": 75}, "added_cations_1e14_per_cm2": {"Gd": 5.44, "V": 1.81}, "method": "Learned potentials made this structure. NEP89 quenched the two films, and PET-MAD relaxed them, and then, with every mass set to 25 u, melted the middle of the stack at 5000 K, held it at 3200 K for 4.5 ps, cooled it to 1400 K in 9 ps and then to 100 K, and relaxed it. r²SCAN in VASP at 420 eV (PAW, Γ point, dipole correction) then relaxed it for up to 12 steps, towards 0.12 eV/Å. Atoms tagged 0 stayed where the potentials put them, and those tagged 2 moved as one body. A threshold shift is the vacuum step of a blank, which is the same stack with a layer of HfO₂, less this stack's. The learned potential is poor for open 4f shells, so it melted Y in place of Gd, and only the DFT relaxation tells the two apart. There Gd is trivalent, with its 4f electrons held in the core, so their levels are left out of the gap. Our DFT code has no PAW file of Eu, Gd or Yb with 4f in the core, so VASP calculated these cells. The undoped ones are our DFT code's.", "check_against_measurements": "This method missed its check: for six elements, differences between mean shifts were 0.32 V off, where 0.25 was allowed and predicting no change gives 0.44. That supports a large change's direction, and not its size. The other quantities are unchecked. Measured with Gd alone, in other stacks: about −0.35 V from a cap of unknown dose, though +0.11 V without the gate's silicon overlayer (Caraveo-Frescas et al., Applied Physics Letters, 2012). No measured shift was compared for V.", "limits": "There is no silicon channel, gate metal or fixed charge, and the layer was put at the interface by hand. The potentials have no explicit long-range electrostatics. PET-MAD's energies favour large dipoles more than r²SCAN's do, so it probably exaggerates differences between layers. The slab's free faces can set its gap. The melt's height is fixed by an assumed volume for each oxide, which the added thickness mostly repeats.", "note": "This is one small glass. Its step scatters from glass to glass by 0.6 to 1.2 V, depending on the layer, so only the mean of many is a prediction. A state's shares are of its weight inside VASP's PAW spheres, and another division would give other shares.", "zero_of_the_shifts": "The blank only adds HfO₂ to HfO₂, which should shift nothing, yet its vacuum step lies 0.26 ± 0.05 V from that of the stack with no layer, for an unknown cause. So the zero of these shifts is unsure by about that much, and those from the blank were mostly more negative than the measured ones.", "threshold_shift_of_all_cells_V": {"mean": -0.349, "standard_error": 0.066, "cells": 128, "mean_from_the_stack_with_no_layer": -0.084}, "r2SCAN": {"vacuum_step_hafnia_less_silica_eV": -1.669, "slab_gap_eV": 2.741, "highest_filled_state_shares": {"O": 0.96, "Si": 0.0, "Hf": 0.0, "Gd": 0.01, "V": 0.02}, "lowest_empty_state_shares": {"O": 0.16, "Si": 0.0, "Hf": 0.01, "Gd": 0.04, "V": 0.78}, "threshold_shift_V": 0.149, "largest_force_left_eV_per_angstrom": 0.412, "dopants": {"Gd": {"effective_coordination_number": 5.09, "oxygen_bond_angstrom": 2.275, "share_of_its_oxygens_on_Si": 0.28, "share_of_its_oxygens_on_Hf": 0.59}, "V": {"effective_coordination_number": 4.02, "oxygen_bond_angstrom": 1.745, "share_of_its_oxygens_on_Si": 0.11, "share_of_its_oxygens_on_Hf": 0.22}}, "Si_O_Si_bridges": 44, "oxygens_on_one_Si": 8, "O_O_bonds": 0}, "structure_from_the_learned_potentials": {"cell_angstrom": [10.5, 10.5, 30.0], "elements": "O Si O Si O O O Si O O Si Si O O Si Si O Si O Si O O O O O O Si O O Si Si O Si O O O O O O O O O Si O Si Si Si Si O O O O O O O O Si Si O O O O Si Si O O Si O O O O Si O O Hf O Hf O O O O O O O Hf Hf O Hf O O O O O O O O O O O Hf O Hf O O O Hf Hf O Hf O Hf O O O O Hf O O O O O Hf Hf Hf O Hf O Hf O O O O O Hf Hf O Hf Hf Hf O Hf O Hf O O O Gd O O O O O O Gd O Gd O Gd Gd O O Gd O V O V", "tags": "1001101011100111000101100011100111001000000110010111100010001011001111101211211111111112221221112222222121112221222121212221111122212112222111221111111111111111111111", "positions_angstrom": [[6.565, 1.858, 12.335], [8.084, 5.656, 6.906], [2.458, 1.23, 8.102], [1.93, 0.933, 14.118], [4.079, 5.925, 10.192], [4.621, 7.228, 5.811], [2.441, 2.958, 10.209], [8.967, 0.831, 7.491], [5.954, 5.889, 11.994], [5.817, 8.162, 10.8], [2.574, 1.702, 11.252], [7.81, 8.662, 7.108], [7.625, 8.585, 8.741], [8.563, 7.163, 10.86], [4.52, 5.254, 11.588], [6.63, 9.23, 9.91], [8.011, 5.58, 8.535], [2.859, 3.557, 6.073], [8.404, 7.239, 6.579], [8.768, 7.33, 12.463], [5.014, 1.647, 7.549], [9.812, 8.399, 13.117], [8.703, 0.396, 13.224], [6.356, 9.006, 6.476], [0.539, 3.223, 8.271], [4.599, 8.04, 8.275], [5.405, 2.245, 11.295], [6.528, 3.856, 14.943], [7.332, 7.76, 13.05], [5.016, 5.669, 6.225], [3.93, 6.607, 8.701], [7.28, 10.177, 11.095], [1.249, 7.37, 9.615], [4.136, 1.216, 11.252], [9.648, 1.973, 6.542], [4.716, 5.544, 7.803], [1.535, 0.67, 10.605], [10.43, 6.488, 9.259], [6.643, 5.344, 6.141], [5.637, 10.237, 9.064], [2.336, 6.854, 8.459], [2.965, 3.714, 7.685], [6.07, 1.26, 8.696], [0.671, 4.277, 12.248], [5.905, 7.488, 12.286], [10.417, 3.417, 6.752], [4.815, 8.59, 6.745], [9.957, 9.986, 12.778], [9.85, 0.458, 8.785], [9.938, 10.02, 11.188], [6.257, 10.271, 13.712], [2.311, 1.923, 12.866], [1.591, 7.136, 11.165], [3.967, 4.629, 5.478], [7.546, 1.38, 8.049], [0.984, 8.976, 9.35], [7.198, 0.374, 12.591], [3.644, 0.997, 6.96], [3.87, 9.921, 6.53], [9.304, 4.615, 6.521], [4.8, 3.648, 11.781], [1.226, 3.705, 5.77], [8.995, 5.958, 9.796], [9.604, 4.464, 12.266], [8.76, 9.914, 6.703], [3.258, 1.998, 5.714], [0.339, 10.316, 9.898], [4.716, 7.88, 13.271], [6.027, 2.378, 9.836], [8.782, 3.508, 13.284], [0.774, 10.44, 13.583], [2.073, 2.758, 8.637], [8.396, 7.808, 20.681], [3.101, 9.152, 22.7], [8.32, 3.901, 19.205], [6.829, 5.081, 18.584], [1.349, 8.038, 22.985], [1.279, 5.294, 20.597], [1.394, 7.808, 20.888], [1.183, 4.051, 17.047], [1.187, 0.058, 20.474], [8.345, 5.261, 20.688], [1.574, 10.265, 17.475], [2.136, 4.307, 14.633], [2.941, 1.321, 20.411], [3.151, 6.318, 20.356], [3.055, 7.685, 18.779], [10.1, 0.125, 24.088], [8.348, 4.222, 24.514], [4.847, 4.222, 24.522], [4.464, 9.762, 17.0], [8.351, 1.416, 24.463], [1.351, 9.476, 24.512], [4.829, 7.796, 20.798], [8.709, 2.324, 15.895], [9.969, 5.176, 18.706], [10.098, 9.152, 22.699], [8.348, 9.474, 24.514], [4.849, 6.665, 24.465], [3.1, 5.372, 24.09], [10.096, 1.375, 22.504], [3.101, 0.121, 24.091], [1.346, 6.666, 24.457], [8.312, 0.037, 20.697], [1.345, 1.418, 24.461], [9.958, 1.116, 20.364], [10.123, 6.496, 20.399], [2.758, 2.169, 18.555], [6.599, 0.123, 24.09], [3.102, 3.902, 22.699], [8.347, 2.787, 22.988], [4.803, 2.146, 20.753], [6.595, 3.903, 22.701], [3.101, 1.375, 22.508], [4.85, 9.473, 24.518], [1.272, 3.892, 19.11], [6.594, 6.626, 22.508], [6.368, 10.194, 19.139], [6.597, 9.154, 22.698], [1.318, 2.606, 20.807], [10.099, 6.624, 22.504], [8.348, 8.038, 22.988], [6.598, 5.371, 24.092], [1.509, 9.067, 19.138], [6.778, 2.532, 18.801], [8.174, 9.051, 19.006], [8.829, 5.048, 15.737], [4.836, 8.825, 18.851], [1.352, 4.224, 24.514], [3.1, 6.626, 22.507], [4.852, 1.416, 24.467], [8.364, 2.584, 20.841], [8.35, 6.663, 24.458], [3.187, 0.895, 16.821], [6.56, 6.343, 20.315], [10.1, 3.9, 22.699], [4.849, 8.035, 22.989], [1.351, 2.786, 22.987], [10.1, 5.372, 24.087], [8.491, 8.373, 17.151], [6.683, 1.288, 20.351], [6.483, 7.671, 18.787], [4.848, 2.785, 22.991], [6.598, 1.377, 22.507], [3.903, 5.159, 16.299], [3.53, 5.411, 12.838], [4.39, 3.816, 14.551], [9.679, 10.45, 18.627], [9.47, 5.974, 13.008], [4.336, 2.456, 16.323], [1.503, 1.62, 15.528], [8.992, 4.63, 10.761], [2.994, 4.878, 18.849], [9.752, 6.702, 16.91], [3.25, 0.154, 14.693], [4.915, 9.267, 14.826], [1.251, 6.551, 15.728], [1.497, 6.078, 13.02], [10.295, 1.236, 16.968], [10.44, 7.778, 18.808], [10.049, 2.538, 18.783], [4.91, 3.905, 18.262], [4.905, 5.226, 20.388], [2.144, 5.094, 16.091], [3.505, 10.13, 19.606], [8.212, 3.678, 14.984]]}, "structure_after_r2SCAN": {"cell_angstrom": [10.5, 10.5, 30.0], "elements": "O Si O Si O O O Si O O Si Si O O Si Si O Si O Si O O O O O O Si O O Si Si O Si O O O O O O O O O Si O Si Si Si Si O O O O O O O O Si Si O O O O Si Si O O Si O O O O Si O O Hf O Hf O O O O O O O Hf Hf O Hf O O O O O O O O O O O Hf O Hf O O O Hf Hf O Hf O Hf O O O O Hf O O O O O Hf Hf Hf O Hf O Hf O O O O O Hf Hf O Hf Hf Hf O Hf O Hf O O O Gd O O O O O O Gd O Gd O Gd Gd O O Gd O V O V", "tags": "1001101011100111000101100011100111001000000110010111100010001011001111101211211111111112221221112222222121112221222121212221111122212112222111221111111111111111111111", "positions_angstrom": [[6.527, 1.86, 12.278], [8.084, 5.656, 6.906], [2.458, 1.23, 8.102], [1.823, 0.957, 13.972], [4.035, 5.934, 10.196], [4.621, 7.228, 5.811], [2.42, 2.99, 10.195], [8.967, 0.831, 7.491], [5.788, 5.906, 12.071], [5.786, 8.137, 10.764], [2.553, 1.72, 11.2], [7.81, 8.662, 7.108], [7.625, 8.585, 8.741], [8.532, 7.204, 10.842], [4.385, 5.241, 11.614], [6.617, 9.219, 9.906], [8.011, 5.58, 8.535], [2.859, 3.557, 6.073], [8.404, 7.239, 6.579], [8.636, 7.355, 12.447], [5.014, 1.647, 7.549], [9.683, 8.415, 13.123], [8.706, 0.459, 13.161], [6.356, 9.006, 6.476], [0.539, 3.223, 8.271], [4.599, 8.04, 8.275], [5.356, 2.266, 11.271], [5.851, 3.641, 14.57], [7.202, 7.77, 13.04], [5.016, 5.669, 6.225], [3.93, 6.607, 8.701], [7.26, 10.144, 11.11], [1.248, 7.378, 9.593], [4.1, 1.205, 11.216], [9.648, 1.973, 6.542], [4.716, 5.544, 7.803], [1.477, 0.699, 10.602], [10.43, 6.488, 9.259], [6.643, 5.344, 6.141], [5.637, 10.237, 9.064], [2.336, 6.854, 8.459], [2.965, 3.714, 7.685], [6.07, 1.26, 8.696], [0.472, 4.298, 12.247], [5.768, 7.511, 12.269], [10.417, 3.417, 6.752], [4.815, 8.59, 6.745], [9.896, 9.976, 12.704], [9.85, 0.458, 8.785], [9.886, 9.941, 11.125], [6.277, 10.309, 13.728], [2.256, 2.022, 12.794], [1.584, 7.176, 11.14], [3.967, 4.629, 5.478], [7.546, 1.38, 8.049], [0.984, 8.976, 9.35], [7.173, 0.404, 12.572], [3.644, 0.997, 6.96], [3.87, 9.921, 6.53], [9.304, 4.615, 6.521], [4.679, 3.645, 11.691], [1.226, 3.705, 5.77], [8.976, 5.986, 9.789], [9.406, 4.488, 12.282], [8.76, 9.914, 6.703], [3.258, 1.998, 5.714], [0.322, 10.304, 9.883], [4.564, 7.981, 13.202], [6.008, 2.384, 9.822], [8.462, 3.591, 13.242], [0.777, 10.389, 13.397], [2.073, 2.758, 8.637], [7.459, 8.092, 20.344], [2.136, 9.442, 22.318], [7.401, 4.16, 18.871], [5.867, 5.323, 18.345], [0.384, 8.328, 22.603], [0.33, 5.57, 20.266], [0.364, 8.097, 20.501], [0.175, 4.086, 16.705], [0.384, 0.324, 20.123], [7.407, 5.535, 20.357], [0.826, 10.363, 17.014], [1.524, 4.523, 14.627], [1.994, 1.634, 20.021], [2.091, 6.659, 19.978], [2.071, 8.094, 18.538], [9.135, 0.415, 23.706], [7.384, 4.513, 24.132], [3.882, 4.512, 24.14], [3.807, 9.619, 16.757], [7.386, 1.707, 24.081], [0.387, 9.767, 24.13], [3.855, 8.094, 20.504], [8.038, 2.353, 15.723], [9.028, 5.443, 18.366], [9.134, 9.443, 22.317], [7.383, 9.765, 24.132], [3.884, 6.955, 24.082], [2.136, 5.662, 23.708], [9.132, 1.665, 22.122], [2.136, 0.412, 23.709], [0.381, 6.956, 24.075], [7.443, 0.332, 20.224], [0.38, 1.708, 24.079], [9.098, 1.388, 20.019], [9.15, 6.756, 20.049], [1.53, 2.433, 18.23], [5.635, 0.413, 23.708], [2.137, 4.193, 22.317], [7.383, 3.077, 22.606], [3.866, 2.5, 20.305], [5.63, 4.194, 22.319], [2.136, 1.666, 22.126], [3.885, 9.764, 24.136], [0.254, 4.154, 18.781], [5.629, 6.916, 22.126], [5.489, 10.436, 18.84], [5.632, 9.444, 22.316], [0.361, 2.89, 20.487], [9.134, 6.915, 22.122], [7.383, 8.328, 22.606], [5.633, 5.662, 23.71], [0.392, 9.379, 18.716], [5.952, 2.764, 18.447], [7.306, 9.303, 18.63], [7.864, 5.12, 15.648], [3.953, 9.063, 18.657], [0.387, 4.514, 24.132], [2.136, 6.916, 22.125], [3.888, 1.706, 24.084], [7.43, 2.854, 20.506], [7.386, 6.954, 24.076], [2.653, 0.814, 16.729], [5.608, 6.577, 19.987], [9.136, 4.191, 22.317], [3.884, 8.326, 22.607], [0.386, 3.077, 22.605], [9.135, 5.662, 23.705], [7.454, 8.639, 16.737], [5.782, 1.563, 19.978], [5.605, 7.933, 18.52], [3.884, 3.076, 22.609], [5.633, 1.668, 22.124], [3.318, 5.166, 16.183], [3.317, 5.34, 12.819], [3.636, 3.684, 14.517], [9.057, 10.626, 18.318], [9.29, 5.999, 13.045], [3.708, 2.451, 16.487], [1.255, 1.755, 15.258], [8.859, 4.679, 10.762], [1.844, 5.29, 18.253], [8.833, 6.95, 16.47], [3.144, 0.27, 14.6], [4.913, 9.265, 14.858], [0.639, 6.703, 15.784], [1.304, 6.165, 12.991], [9.931, 1.706, 16.661], [9.372, 8.028, 18.434], [9.09, 2.808, 18.514], [3.998, 4.095, 18.063], [3.829, 5.577, 19.974], [1.451, 5.226, 16.169], [2.77, 10.715, 18.876], [7.526, 3.678, 14.784]]}, "run_times": ["melt and quench of 2 cells with the learned potential PET-MAD, 64 runs (166 atoms): 2,123 to 7,068 s each on 4 vCPUs (AMD EPYC, Intel Xeon).", "r²SCAN relaxation in VASP, 128 runs (166 atoms): 1,186 to 7,533 s each on 16 vCPUs (AMD EPYC, Intel Xeon).", "HSE06 single point in VASP, 4 runs (166 atoms): 1,596 to 2,105 s each on 16 vCPUs (AMD EPYC)."]}